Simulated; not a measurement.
{"formula": "MgMnZn6", "space_group": "Pmm2", "property": "magnetic moments under pressure", "method": {"name": "r²SCAN, from cells of slightly less and more volume with the shape and atoms relaxed, at 0 K", "program": "dft", "known_error": "In our tests of r²SCAN on three strongly magnetic metals, the net moment's fall with pressure was within 12% of the measured one in two of them, but three times too small in YFe₂, and in 29 crystals whose d ln m/d ln V was 1 or more, another meta-GGA found no magnetic order in half, and typically differed by a factor of two in the rest."}, "notes": ["The remaining notes are on the crystal's structure and ground state.", "r²SCAN can give a metal moments that are too large, or that the real one lacks, and can choose the wrong order."], "caution": "The crystal's structure or ground state is in some doubt; see the notes after the results.", "structure": {"cell": {"a": 4.3, "b": 5.579, "c": 4.948}, "sites": [["Mg", "1a", 0, 0, 0], ["Mn", "1d", 0.5, 0.5, 0.2863], ["Zn", "1b", 0, 0.5, 0.9632], ["Zn", "1c", 0.5, 0, 0.3624], ["Zn", "2g", 0, 0.2589, 0.4839], ["Zn", "2h", 0.5, 0.2632, 0.804]], "relaxed_in": "r²SCAN", "starting_structure": "a calculated one from the Alexandria database"}, "values": {"log_moment_slope_with_log_volume": 0.45, "hydrostatic_bulk_modulus_GPa": 76.4}, "ground_state": {"method": "r²SCAN", "program": "dft", "energy_above_hull_meV_per_atom": 52, "magnetic_order": "ferromagnetic", "kind_of_order_is_decided_in_this_method": false}, "notes_on_the_results": {"notes": ["With 2% less and more volume (steps of 0.02 in ln V), and the shape and atoms relaxed, in the same magnetic order, the pressure changes by +1.62 and −1.43 GPa, which is a bulk modulus of 76.4 GPa. Each 1% of volume changes a by 0.13%, b by 0.30% and c by 0.56%.", "The integral of the spin density's size, which is 0.57 μB per atom, changes by −0.89% when squeezed and by +0.89% when stretched, so d ln m/d ln V is 0.45. The net moment changes by −0.023 and +0.028 μB per formula unit.", "The remaining notes are on the crystal's structure and ground state.", "The crystal's relaxation began in space group Amm2 with 8 atoms in the primitive cell, and didn't keep that symmetry.", "The magnetic order is undecided, since an order that lay near or below parallel spins in rougher runs has no final run on this structure."]}, "run_times": {"this_property": ["r²SCAN relaxation in a fixed cell, 9 runs (16 atoms, 360 k-points, spin-polarised): from 2.0 min (2 steps) to 2.8 min (3 steps) on 16 vCPUs (Intel Xeon), summing to 21 min."]}}